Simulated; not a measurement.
{"formula": "Sr3ZnCoO6", "space_group": "C2/c", "property": "Bader charges", "method": {"name": "r²SCAN+U (U = 2.3 eV on Co), with Bader's analysis of the density", "program": "our DFT code", "known_error": "In our tests on over 100 crystals, our DFT code's and VASP's mean charges of an element differed by 0.01 e in the median, and by about 0.3 e at most, in perchlorates, where our DFT code's match a calculation with all the electrons."}, "notes": ["A Bader charge is not an oxidation state: in a salt it's usually smaller, and in an alloy it also counts how the atoms share the space.", "Our own script averages the atoms' charges, and gives any maximum of the density on a bond between two like atoms of a non-metal or metalloid to those atoms.", "The remaining notes are on the crystal's structure and ground state.", "The crystal's structure is within 0.1 Å of space group R-3c.", "In our tests on oxides, the gap in r²SCAN with a U missed measured ones by 0.5 eV on average, and was about as often too wide as too narrow.", "r²SCAN+U can choose the wrong magnetic order, or give one to a crystal that really has none.", "With a U, an order of the d orbitals can distort a crystal far more than it really does."], "caution": "The crystal's structure or ground state is in some doubt; see the notes after the results.", "structure": {"cell": {"a": 9.019, "b": 9.495, "c": 6.632, "beta": 93.65}, "sites": [["Sr", "4e", 0, 0.1143, 0.25], ["Sr", "8f", 0.1827, 0.4318, 0.3858], ["Zn", "4e", 0, 0.7476, 0.25], ["Co", "4c", 0.25, 0.25, 0], ["O", "8f", 0.0702, 0.3442, 0.0441], ["O", "8f", 0.1321, 0.0929, 0.9143], ["O", "8f", 0.2231, 0.3151, 0.7237]], "relaxed_in": "r²SCAN+U (U = 2.3 eV on Co)", "starting_structure": "a measured one from the Crystallography Open Database"}, "values": {"mean_charges_e": {"Sr": 1.59, "Zn": 1.27, "Co": 1.61, "O": -1.27}, "mean_basin_volumes_Å3": {"Sr": 15.7, "Zn": 10.4, "Co": 6.7, "O": 12.9}}, "ground_state": {"method": "r²SCAN+U", "program": "our DFT code", "energy_above_hull_meV_per_atom": 0, "magnetic_order": "antiferromagnetic", "kind_of_order_is_decided_in_this_method": false}, "notes_on_the_results": {"notes": ["The remaining notes are on the crystal's structure and ground state.", "The crystal's relaxation began in space group R-3c with 22 atoms in the primitive cell, and didn't keep that symmetry.", "One compound that might be among its lowest competing phases, Sr₅Co₄O₁₂ (from the Materials Project, space group P-3c1, with 126 atoms in its primitive cell), went uncalculated, so the energy above the hull may be too low.", "The magnetic order is undecided, since the lowest states are too close to rank with confidence."]}, "run_times": {"this_property": ["Our DFT code, r²SCAN+U single point with Bader charges (22 atoms, 128 k-points, spin-polarised): 78 s on 16 vCPUs (AMD EPYC)."]}}